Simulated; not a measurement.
{"material": "amorphous Sn₈Se₉₂", "family": "selector and phase-change alloys", "design": {"base": "Se", "second": "Sn", "second_percent": 8, "third": null, "third_percent": 0, "fourth": null, "fourth_percent": 0}, "nominal_atomic_percent": {"Se": 92.0, "Sn": 8.0}, "method": "One cell of this glass, which learned potentials quenched from the melt and DFT then relaxed. One cell's values scatter about the glass's. The melts were cooled under a load, which was chosen to bring six trial glasses near their measured densities. So fast a quench leaves more disorder than a real glass has, and the composition may really crystallise or unmix. VASP then calculated the cells in r²SCAN+rVV10 at one k-point, without spin. A cell counts as relaxed if no force is over 0.15 eV/Å. A learned potential proposes how the ions follow a strain or a field, and directions in which it slides are pinned. That can leave one cell's modulus a fifth too high. The moduli are Voigt's averages, an upper bound. Neighbours are counted within 0.4 Å of the sum of their covalent radii but not across four-membered rings, and their means are over the atoms. The mean bond length averages each kind of bond's median. The formation energy is from the elements' crystals and molecules, whose runs had their own cutoff and k-meshes, with no correction. The electrons' responses are plain r²SCAN's. The spectrum is of independent electrons on a finer mesh, with the empty bands raised by HSE06's shift. Tauc's line is fitted where α is 100,000 to 400,000 per cm. The index is at 1550 nm, from that spectrum alone. The index leaves out the defects' absorption, below the Tauc gap or under 0.25 eV in r²SCAN. A nearly gapless cell's index can be a fifth from the others'.", "check_against_measurements": {"summary": "Against measurements on chalcogenide films and glasses, this method's mean error, and its root-mean-square error in a change, were: density 3% low and 4% (32 cases, and 1 with no value); Young's modulus 14% low and 20% (32 cases); index 7% high and 11% (18 cases); dielectric constant κ 4% high and 24% (8 cases, and 2 with no value); Tauc gap 22% low and 29% (27 cases). Over amorphous materials of all sorts, they were 1% high and 2% for 50 bond lengths, and 1% high and 13% for 53 coordination numbers. Between like materials the Tauc gap did no better than predicting no change. There were too few cases to judge dielectric constant κ. No formation energy or thermal conductivity was compared.", "properties": {"density": {"bar": "met", "least_change_taken_as_resolved": "10%"}, "Young's modulus": {"bar": "missed, with an error in a change of 20%, against a bar of 13% and 44% for predicting no change", "least_change_taken_as_resolved": "22%"}, "refractive index": {"bar": "missed, with an error in a change of 11%, against a bar of 3.5% and 22% for predicting no change", "least_change_taken_as_resolved": "13%"}, "mean bond length": {"bar": "missed, with an error in a change of 2.7% among films, against a bar of 2% and 22% for predicting no change", "least_change_taken_as_resolved": "4%"}, "mean coordination number": {"bar": "missed, with an error in a change of 13% (15% among films), against a bar of 10% and 69% for predicting no change", "least_change_taken_as_resolved": "17%"}}, "failed": {"Tauc gap, between like materials": "an error in a change of 29%, against a bar of 9% and 24% for predicting no change"}}, "atoms_in_the_cell": {"Se": 92, "Sn": 8}, "density_g_per_cm3": 4.34, "youngs_modulus_gpa": 13.631, "mean_coordination": 2.16, "mean_bond_length_angstrom": 2.425, "formation_energy_ev_per_atom": 0.004, "bulk_modulus_gpa": 10.012, "shear_modulus_gpa": 5.354, "failures": [], "structure_from_the_learned_potential": {"cubic_cell_side_angstrom": 14.639, "positions_angstrom": {"Se": [[0.074, 13.887, 7.024], [6.651, 13.888, 7.579], [2.978, 7.663, 12.073], [5.739, 11.93, 0.734], [6.473, 2.71, 8.11], [6.658, 3.185, 0.046], [5.812, 14.223, 0.248], [13.967, 0.366, 10.771], [3.86, 7.815, 6.506], [11.365, 0.496, 8.161], [13.884, 9.244, 13.246], [3.011, 14.144, 4.0], [14.006, 5.38, 13.815], [5.126, 11.565, 2.924], [5.406, 8.976, 5.241], [4.665, 5.511, 4.043], [12.668, 9.361, 0.558], [12.374, 9.153, 5.37], [1.886, 5.302, 1.878], [9.606, 4.505, 11.864], [12.82, 11.387, 5.55], [9.346, 7.05, 6.629], [12.344, 2.595, 1.35], [4.475, 3.954, 0.601], [10.158, 10.401, 10.58], [10.191, 8.046, 10.879], [14.132, 10.523, 8.587], [3.43, 11.807, 12.282], [9.1, 8.783, 14.623], [10.938, 12.477, 4.464], [1.866, 8.314, 5.217], [5.944, 2.365, 12.534], [4.924, 8.514, 0.547], [10.729, 5.972, 5.001], [3.391, 0.586, 11.436], [7.444, 13.654, 4.281], [7.722, 5.432, 1.531], [2.131, 5.663, 8.728], [8.49, 13.38, 10.759], [2.975, 10.26, 8.725], [6.738, 8.027, 8.516], [8.624, 13.176, 6.257], [8.095, 2.73, 4.358], [0.696, 14.493, 3.714], [4.57, 3.445, 2.885], [2.738, 11.015, 2.691], [7.927, 7.106, 3.265], [6.791, 10.246, 11.931], [13.559, 11.475, 12.423], [8.726, 0.835, 9.741], [3.427, 0.529, 7.495], [8.675, 0.759, 3.277], [9.42, 0.904, 13.764], [12.852, 0.256, 6.158], [9.647, 2.488, 6.194], [8.637, 3.659, 7.955], [14.159, 6.045, 6.37], [0.443, 0.032, 1.367], [2.617, 4.262, 12.2], [6.741, 6.099, 12.234], [14.056, 10.279, 2.256], [0.576, 5.317, 11.784], [13.943, 8.438, 3.66], [5.094, 4.395, 7.301], [1.763, 2.21, 11.235], [0.37, 4.071, 3.264], [1.266, 11.513, 9.771], [2.091, 12.456, 14.121], [6.831, 5.83, 4.921], [0.6, 6.774, 0.632], [11.672, 13.082, 0.395], [6.66, 12.459, 9.385], [10.658, 7.127, 14.031], [12.271, 13.686, 9.664], [3.701, 1.35, 5.282], [11.383, 11.917, 12.937], [13.637, 0.212, 13.072], [9.629, 12.448, 1.296], [2.089, 10.638, 4.902], [1.966, 1.705, 0.725], [14.112, 8.461, 9.71], [1.247, 1.06, 8.079], [0.981, 4.432, 5.472], [5.58, 11.062, 6.279], [10.494, 4.068, 1.555], [12.145, 4.767, 6.391], [10.11, 10.867, 2.951], [4.202, 4.911, 9.482], [10.228, 10.734, 8.298], [11.728, 3.501, 11.573], [11.45, 6.213, 1.426], [8.915, 9.042, 5.444]], "Sn": [[11.778, 1.893, 13.602], [2.054, 8.074, 9.713], [7.044, 7.253, 14.515], [7.634, 8.071, 10.879], [3.394, 0.026, 14.023], [7.752, 10.263, 7.525], [8.395, 2.254, 11.87], [4.509, 9.537, 12.844]]}}, "structure_relaxed_by_dft": {"cubic_cell_side_angstrom": 14.648, "positions_angstrom": {"Se": [[0.429, 14.36, 7.69], [6.722, 13.829, 7.401], [2.981, 7.731, 11.932], [5.853, 11.845, 0.809], [6.398, 2.767, 8.144], [6.232, 2.69, 14.426], [5.744, 14.205, 0.624], [13.985, 0.073, 10.595], [3.879, 7.676, 6.639], [11.612, 0.779, 8.075], [13.696, 9.247, 13.231], [3.477, 13.933, 4.392], [13.933, 5.684, 13.715], [5.51, 11.253, 3.024], [5.56, 8.748, 5.419], [4.562, 5.346, 3.798], [12.617, 9.58, 0.608], [12.365, 9.163, 5.286], [1.722, 5.282, 1.734], [9.554, 4.68, 11.667], [12.884, 11.358, 5.635], [9.169, 6.999, 6.394], [12.572, 2.687, 1.047], [4.103, 3.668, 0.451], [10.169, 10.498, 10.531], [10.264, 8.165, 10.92], [14.099, 10.642, 8.65], [3.445, 11.875, 12.454], [8.943, 8.648, 0.068], [11.132, 12.574, 4.42], [1.997, 8.197, 5.229], [5.836, 2.402, 12.095], [4.777, 8.426, 0.429], [10.665, 5.912, 4.888], [2.883, 0.676, 12.067], [7.585, 13.678, 4.133], [7.543, 5.193, 1.316], [1.9, 5.667, 8.624], [8.563, 13.515, 10.638], [2.987, 10.372, 8.689], [6.846, 8.025, 8.504], [8.756, 13.127, 6.119], [7.991, 2.797, 4.159], [1.104, 13.954, 4.361], [4.372, 3.23, 2.75], [3.095, 10.816, 2.854], [7.864, 6.856, 3.003], [6.847, 10.313, 11.936], [13.585, 11.482, 12.366], [8.783, 0.928, 9.587], [3.803, 0.735, 7.743], [8.819, 0.814, 3.214], [9.371, 1.136, 13.605], [13.325, 0.452, 6.378], [9.369, 2.489, 6.124], [8.525, 3.828, 7.817], [14.075, 6.285, 6.27], [0.502, 13.976, 2.081], [2.502, 4.443, 12.233], [6.681, 6.119, 12.064], [14.217, 10.218, 2.246], [0.499, 5.506, 11.671], [14.0, 8.388, 3.646], [4.937, 4.337, 7.202], [1.3, 2.339, 12.391], [0.217, 4.229, 3.231], [1.28, 11.574, 9.798], [2.125, 12.217, 14.411], [6.685, 5.723, 4.757], [0.618, 6.951, 0.522], [11.671, 13.287, 0.258], [6.755, 12.493, 9.272], [10.589, 7.09, 14.106], [12.113, 13.717, 9.54], [3.963, 1.317, 5.455], [11.414, 12.073, 12.845], [13.57, 0.298, 12.924], [9.719, 12.569, 1.282], [2.195, 10.534, 4.971], [1.581, 1.254, 1.298], [14.141, 8.527, 9.691], [1.755, 1.578, 8.425], [0.988, 4.753, 5.371], [5.583, 10.946, 6.289], [10.786, 4.022, 1.797], [12.133, 4.921, 6.403], [10.303, 10.964, 2.91], [3.839, 4.63, 9.371], [10.294, 10.708, 8.218], [11.732, 3.733, 11.384], [11.514, 6.236, 1.462], [8.929, 9.101, 5.285]], "Sn": [[11.738, 2.067, 13.341], [2.072, 8.129, 9.568], [6.88, 7.115, 14.434], [7.702, 8.144, 10.869], [3.255, 14.527, 14.538], [7.84, 10.231, 7.425], [8.344, 2.428, 11.652], [4.534, 9.564, 12.767]]}}, "run_times": ["melt and quench on a learned NEP in LAMMPS, and an anneal on PET-MAD-S 1.6, 6 runs (100 atoms): 763 to 1,334 s each on 4 vCPUs (AMD EPYC, Intel Xeon).", "r²SCAN+rVV10 relaxation in VASP, 6 runs (100 atoms): 443 to 2,183 s each on 16 vCPUs (AMD EPYC, Intel Xeon).", "r²SCAN response to a field in VASP, 3 runs (100 atoms): 1,728 to 2,725 s each on 16 vCPUs (AMD EPYC, Intel Xeon).", "r²SCAN+rVV10 force constants in VASP, 3 runs (100 atoms): 449 to 651 s each on 16 vCPUs (AMD EPYC, Intel Xeon).", "r²SCAN+rVV10 elastic constants in VASP, 6 runs (100 atoms): 649 to 924 s each on 16 vCPUs (AMD EPYC, Intel Xeon).", "HSE06 levels in VASP, 4 runs (100 atoms): 155 to 312 s each on 16 vCPUs (AMD EPYC, Intel Xeon).", "r²SCAN optical spectrum in VASP, 4 runs (100 atoms): 427 to 911 s each on 16 vCPUs (AMD EPYC, Intel Xeon).", "r²SCAN response to a field in VASP, with no result: 93 s on 16 vCPUs (AMD EPYC)."]}